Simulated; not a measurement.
{"formula": "SbBO3", "space_group": "P-1", "property": "relaxed structure and formation energy", "method": {"name": "r²SCAN+rVV10", "program": "dft", "known_error": "On layered crystals in our tests, it missed measured formation enthalpies by 0.08 eV per atom and volumes by 1.9% on average. Its competing phases and elements may have used any of our builds. Put on one zero, their energies agreed within 0.13 meV per atom in nine of ten, but about one magnetic run in fifty ended in another state."}, "notes": ["DFT took every step of the relaxation. No distortion of lower symmetry was looked for, except any that an order of spins or orbitals brings, so the crystal may be unstable against one.", "The values with spin–orbit coupling rest on a further run, with no atom moved. All the others leave it out.", "The hull is built from a list of measured and predicted phases of these elements, in the same method. Most of those were relaxed by a learned potential and then loosely by DFT, which in a few left the potential's cell as it was.", "A label such as O1 counts that element's sites, in the structure's order.", "The formation energy is relative to rhombohedral Sb, α-rhombohedral B and O₂ molecules.", "The gap in r²SCAN+rVV10 is typically 20 to 30% too narrow, by our tests."], "caution": "Some of these results are doubtful; see the notes after them.", "values": {"formation_energy_eV_per_atom": -1.977, "energy_above_hull_meV_per_atom": 54, "cohesive_energy_eV_per_atom": 5.51, "band_gap_eV": 3.15, "gap_is_direct": false, "least_direct_gap_eV": 3.47, "density_g_per_cm3": 4.62, "volume_Å3_per_atom": 12.98, "magnetic_order": "none", "formation_energy_with_spin_orbit_eV_per_atom": -1.969, "band_gap_with_spin_orbit_eV": 3.14, "least_direct_gap_with_spin_orbit_eV": 3.44, "dimensions_of_bonding": 2, "is_polar": false, "nearest_neighbours_Å": {"B–O": 1.36, "Sb–O": 1.98}, "neighbours": {"Sb": "4 O (3 at 1.98 to 2.04 and 1 at 2.46 Å) [SbO₃ trigonal pyramid]", "B": "3 O (1 at 1.36, 1 at 1.37 and 1 at 1.39 Å)", "O1": "1 B at 1.39 Å and 2 Sb at 2.03 and 2.46 Å", "O2": "1 B at 1.37 Å and 1 Sb at 1.98 Å (B–O–Sb 132°)", "O3": "1 B at 1.36 Å and 1 Sb at 2.04 Å (B–O–Sb 118°)"}, "shortest_distances_of_other_pairs_Å": {"Sb–Sb": 3.55}, "lowest_mixture_of_other_formulas": [{"formula": "SbB3O6", "space_group": "C2", "share_of_atoms": 0.667, "formation_energy_eV_per_atom": -2.322, "structure_is_by_analogy": true}, {"formula": "Sb2O3", "space_group": "Pccn", "share_of_atoms": 0.333, "formation_energy_eV_per_atom": -1.449, "structure_is_from": "the Materials Project"}], "energy_above_that_mixture_meV_per_atom": 54, "lower_form_from_a_second_start": {"space_group": "P-1", "cell": {"a": 4.78, "b": 4.649, "c": 6.268, "alpha": 76.91, "beta": 87.58, "gamma": 86.47}, "sites": [["Sb", "2i", 0.191, 0.2514, 0.2446], ["B", "2i", 0.3046, 0.1283, 0.8012], ["O", "2i", 0.1614, 0.3156, 0.9162], ["O", "2i", 0.41, 0.8745, 0.218], ["O", "2i", 0.1635, 0.9583, 0.6919]]}}, "structure": {"cell": {"a": 4.61, "b": 4.759, "c": 6.175, "alpha": 78.75, "beta": 77.83, "gamma": 85.78}, "sites": [["Sb", "2i", 0.1022, 0.2489, 0.2445], ["B", "2i", 0.4905, 0.2547, 0.788], ["O", "2i", 0.2353, 0.3738, 0.9069], ["O", "2i", 0.2718, 0.5789, 0.3206], ["O", "2i", 0.4984, 0.9716, 0.7763]], "relaxed_in": "r²SCAN+rVV10", "before_relaxation": {"source": "a calculated one from the Alexandria database", "space_group": "P-1", "cell": {"a": 4.712, "b": 4.861, "c": 6.528, "alpha": 77.22, "beta": 78.62, "gamma": 84.23}, "sites": [["Sb", "2i", 0.1214, 0.2548, 0.237], ["B", "2i", 0.484, 0.2547, 0.7986], ["O", "2i", 0.236, 0.375, 0.9133], ["O", "2i", 0.282, 0.586, 0.3027], ["O", "2i", 0.4859, 0.9779, 0.7819]]}}, "notes_on_the_results": {"notes": ["Through its 4 O, Sb shares an edge with 1 Sb, and corners with 4 B. Through its 3 O, B shares corners with 4 Sb.", "The strongest bonds, judged by their lengths, form layers, and the shortest contact between those is O–O at 3.01 Å.", "Started from a learned potential's guess instead, DFT relaxes the crystal into another form, with space group P-1 and 13.53 Å³ per atom, which is 4 meV per atom lower.", "Neighbours in that form: Sb has 5 O (3 at 1.99 to 2.02 and 2 at 2.59 to 2.83 Å) [SbO₃ trigonal pyramid; 2 more O at 3.11 to 3.19 Å]. B has 3 O (1 at 1.36 and 2 at 1.38 Å). O1 has 1 B at 1.38 Å and 2 Sb at 2.02 and 2.59 Å. O2 has 1 B at 1.36 Å and 1 Sb at 2.02 Å (B–O–Sb 119°). O3 has 1 B at 1.38 Å and 2 Sb at 1.99 and 2.83 Å. The shortest Sb–B distance is 2.94 Å and Sb–Sb 3.85 Å.", "In that form the strongest bonds, judged by their lengths, form layers, and the shortest contact between those is Sb–O at 2.83 Å.", "The other values and the later notes are of the crystal, and not of that form.", "Another structure of this formula, one built by analogy with a form of BiBO₃, in space group P2_1/c, lies 20 meV per atom below the crystal. That structure has a formation energy of −1.997 eV per atom and 13.0 Å³ per atom, and is listed with 20 atoms in its primitive cell. On its own mesh of k-points, that structure's gap is 3.7 eV in r²SCAN+rVV10.", "The Sb₂O₃ in the mixture lies 4 meV per atom below its usual form, which is in space group Fd-3m (COD 9007609).", "No moments survive from a start with parallel spins.", "The band gap is indirect, from the zone-boundary point k = (0.5, 0, 0) to a point near k = (−0.01, 0.48, 0.43). The least direct gap lies at the zone-boundary point k = (0.5, 0, 0). Here k is in the reciprocal axes of the conventional cell."]}, "run_times": {"relaxation_and_ground_state": ["The learned potential PET-MAD, first guess at the structure, which DFT may not use (10 atoms): 15 s on 4 vCPUs (AMD EPYC).", "r²SCAN+rVV10 single point, 2 runs (10 atoms): 8 s (48 k-points) and 13 s (72 k-points, spin-polarised) on 4 vCPUs (AMD EPYC).", "r²SCAN+rVV10 single point (10 atoms, 75 k-points, spin-polarised): 6 s on 16 vCPUs (AMD EPYC).", "r²SCAN+rVV10 relaxation, 6 runs (10 atoms): from 7 s (48 k-points, 5 steps) to 15 s (72 k-points, 13 steps) on 16 vCPUs, summing to 61 s.", "r²SCAN+rVV10 single point with band energies (10 atoms, 75 k-points, bands at 266 k-points): 6 s on 16 vCPUs (AMD EPYC).", "r²SCAN+rVV10 single point with band energies, 2 runs (10 atoms, 75 k-points): 8 s (bands at 30 k-points) and 9 s (bands at 45 k-points) on 4 vCPUs (AMD EPYC).", "r²SCAN+rVV10+SOC single point with band energies (10 atoms, 48 k-points, bands at 16 k-points): 7 s on 16 vCPUs (AMD EPYC).", "Together these used 25 vCPU-minutes."]}}